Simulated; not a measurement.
{"formula": "CrRh6Ga", "space_group": "P4/mmm", "property": "altermagnetism and spin splitting", "method": {"name": "r²SCAN", "program": "dft", "known_error": "Its classing of a given order agreed with a second analysis for all 137 antiferromagnets in our tests, so it is as sure as the calculated order and structure."}, "notes": ["In the calculated order, spins are parallel out to 5.36 Å, and opposed in 1/3 of the Cr–Cr pairs at 7.58 Å and in half at 8.47 Å. The real crystal's pattern can be another.", "The remaining notes are on the crystal's structure and ground state.", "r²SCAN puts the magnetic metals Cr, Fe and Co too low in energy beside many of their compounds, so one that has been made can seem unstable, most of all where that element is among its competing phases.", "r²SCAN can give a metal moments that are too large, or that the real one lacks, and can choose the wrong order."], "values": {"is_altermagnet": false, "largest_spin_moment_within_a_sphere_μB": 2.29}, "structure": {"cell": {"a": 3.789, "c": 7.581}, "sites": [["Cr", "1a", 0, 0, 0], ["Rh", "1c", 0.5, 0.5, 0], ["Rh", "1d", 0.5, 0.5, 0.5], ["Rh", "4i", 0, 0.5, 0.2444], ["Ga", "1b", 0, 0, 0.5]], "relaxed_in": "r²SCAN", "starting_structure": "a calculated one from the Alexandria database"}, "ground_state": {"method": "r²SCAN", "program": "dft", "energy_above_hull_meV_per_atom": 24, "magnetic_order": "antiferromagnetic"}, "notes_on_the_results": {"notes": ["It isn't an altermagnet, since a translation takes one spin's atoms to the other's, which makes the two spins' bands the same at every k-point. None of the orders that were searched is one."]}}